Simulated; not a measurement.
{"formula": "Ra2GdOsO6", "space_group": "Fm-3m", "property": "refractive index and optical absorption", "method": {"name": "r²SCAN by independent particles, moved to HSE06's gap, without excitons, local fields, phonons or spin–orbit coupling", "program": "dft", "known_error": "We have no test on magnets, and in our tests on 54 other crystals with direct gaps over 1.2 eV, it missed the refractive index measured below the gap by 3% on average."}, "notes": ["Spin–orbit coupling, which is left out, may change the gap and this spectrum.", "The onsets share the error of HSE06's gap. In our one test on a magnet of a 4d or 5d metal HSE06's gap was about 2 eV wider than the measured one, and in 44 magnetic insulators of 3d metals it missed by 0.7 eV on average.", "The remaining notes are on the crystal's structure and ground state.", "Nearly all the compounds of Ra from which the hull is built are copies of like elements' compounds, so a missing competing phase is likelier than usual.", "The magnetic orders were compared without spin–orbit coupling, which is strong on Os, and can change which is lowest.", "r²SCAN can choose the wrong magnetic order, or give one to a crystal that really has none."], "caution": "Some of these results are doubtful; see the notes after them.", "values": {"refractive_index_at_long_wavelengths": 2.24, "electronic_permittivity": 5.03, "refractive_index_at_589_nm": 2.4, "abbe_number": null, "onset_of_direct_absorption_at_1_per_μm_eV": 2.78, "onset_above_band_gap_eV": 0.87, "onset_of_direct_absorption_at_10_per_μm_eV": 2.82, "direct_absorption_at_589_nm_per_μm": 0.16, "efficiency_of_an_ideal_solar_cell_0.5_μm_thick_by_direct_absorption_percent": 7.5}, "structure": {"cell": {"a": 8.517}, "sites": [["Ra", "8c", 0.25, 0.25, 0.25], ["Gd", "4a", 0, 0, 0], ["Os", "4b", 0.5, 0.5, 0.5], ["O", "24e", 0.2678, 0, 0]], "relaxed_in": "r²SCAN", "starting_structure": "a guess, made by putting other elements into another crystal's structure, with its cell estimated from like compounds, by learned potentials and a fit to DFT's volumes"}, "ground_state": {"method": "r²SCAN", "program": "dft", "energy_above_hull_meV_per_atom": 0, "magnetic_order": "antiferromagnetic"}, "notes_on_the_results": {"notes": ["Every transition is moved up by 1.16 eV, which makes the least direct gap 2.07 eV, as in HSE06. The band gap in HSE06 is 1.91 eV, and without phonons nothing is absorbed between the two.", "The transition across r²SCAN's least direct gap is weak: its Kane energy 2|p|²/m is 0.04 eV, as a mean over polarisations. That is summed over the 2 transitions within about 0.03 eV of the lowest. The first transition at that point whose mean Kane energy is 1 eV or more lies 1.61 eV higher.", "Direct absorption that is under 1 per μm, but can still matter in a thick piece, begins at the least direct gap of 2.07 eV.", "The polarisations' onsets lie close together: their spread, from where one reaches 1 per μm to where all do, is 0.03 eV.", "Up to 9 eV, the mean ε₂, smoothed by 0.1 eV, has peaks of 5.3 at 3.0 eV, 6.2 at 5.1 eV and 6.2 at 7.9 eV.", "Light of 589 nm lies above the direct gap, so the index there is the real part of a complex one, which we haven't tested and which can change fast with the wavelength. The mean index rises by 0.2297 from 656 to 486 nm, for an Abbe number of 6.1, which doesn't count, since the crystal absorbs at or near those wavelengths.", "Sunlight (AM1.5G) offers 16.6 mA/cm² above the band gap of 1.91 eV, of which a film 500 nm thick on a mirror, with no reflection at its front, absorbs 5.1 by direct transitions. With only the radiative loss of a perfect absorber with that gap, a film's efficiency would be 7.5%. That is as uncertain as the absorption near the edge.", "The shift exceeds the gap that it corrects, so the strength of the absorption near the edge is uncertain. Where that absorption is strong, the index is uncertain too, even at long wavelengths. In a magnet one shift for all transitions is crude, and those within an ion's own shell, which colour many such crystals, are missing. Its magnetic order, with its orbitals, has less symmetry than the given structure, and so adds to any difference between polarisations. Domains, or warmth, would average that part out. If p, d or f levels of Os form a band edge, spin–orbit coupling mixes them, which can brighten a weak or forbidden transition, though not one that parity forbids. r²SCAN misplaces the f levels of Gd, so the transitions from or to them are unreliable.", "The order of its spins splits polarisations that the given structure makes alike, so the spread of the onsets is unsure, and the birefringence may owe something to that order.", "The remaining notes are on the crystal's structure and ground state.", "Without a U, the gap in r²SCAN of a compound with moments on an open d shell can be several times too narrow."]}, "run_times": {"this_property": ["HSE06 single point with band energies (20 atoms, 18 k-points, bands at 4 k-points, spin-polarised): 34 s on 32 vCPUs (Intel Xeon).", "r²SCAN single point with independent-particle optics (20 atoms, 108 k-points, 119 empty bands, k·p interpolation between the k-points, spin-polarised): 43 min on 4 vCPUs (Intel Xeon).", "r²SCAN single point with independent-particle optics (20 atoms, 108 k-points, 1 k-point for the optics, 81 empty bands, spin-polarised): 39 s on 16 vCPUs (Intel Xeon).", "Together these used 3.4 vCPU-hours."]}}